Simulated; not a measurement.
{"material": "amorphous Ge₆Te₈₃Se₁₁", "nominal_atomic_percent": {"Ge": 6.0, "Se": 11.0, "Te": 83.0}, "how_its_cells_were_made": "A learned potential (a NEP) cooled 6 melts of about 100 atoms (starting temperature 1200 K) at 0.7 K/ps, under 0.3 GPa, and another, PET-MAD, annealed them. VASP, in r²SCAN+rVV10 without spin, then relaxed each glass's atoms and volume at 0 K. The melts were cooled under a load, which was chosen to bring six trial glasses near their measured densities. So fast a quench leaves more disorder than a real glass has, and the composition may really crystallise or unmix.", "cell": "Number 5 of 6. One cell's values scatter about the glass's.", "atoms_in_the_cell": {"Ge": 6, "Se": 11, "Te": 83}, "structure": {"method": "A learned potential's quench, last relaxed in r²SCAN+rVV10 by our DFT code.", "cubic_cell_side_angstrom": 15.302, "positions_angstrom": {"Ge": [[0.81, 11.92, 15.22], [5.21, 10.31, 6.63], [3.21, 10.08, 15.04], [6.51, 10.97, 13.59], [2.01, 10.69, 3.16], [12.61, 9.55, 3.09]], "Se": [[7.94, 10.27, 11.82], [8.36, 4.35, 10.56], [3.17, 12.46, 0.03], [3.04, 8.98, 1.83], [1.01, 9.79, 14.15], [0.14, 11.83, 2.19], [10.15, 10.85, 12.75], [4.92, 9.15, 13.7], [14.07, 8.03, 2.01], [0.79, 0.35, 14.38], [3.61, 12.3, 3.99]], "Te": [[10.01, 15.18, 12.76], [9.93, 14.58, 0.16], [8.36, 8.96, 7.4], [9.84, 6.27, 2.68], [6.38, 6.59, 0.77], [8.11, 11.09, 0.35], [12.51, 10.61, 9.41], [14.68, 6.31, 13.95], [3.29, 12.08, 6.65], [12.49, 0.18, 1.01], [3.65, 6.03, 14.55], [2.49, 5.3, 6.94], [7.72, 5.04, 14.01], [10.12, 8.13, 10.01], [14.71, 4.21, 2.67], [12.49, 1.59, 13.12], [14.23, 7.1, 10.88], [3.2, 0.9, 11.95], [6.24, 0.3, 0.01], [14.18, 3.68, 9.99], [2.0, 5.11, 3.05], [6.69, 8.76, 3.41], [9.05, 14.43, 3.72], [1.96, 6.9, 10.68], [0.31, 1.01, 1.55], [5.07, 13.01, 12.74], [1.74, 1.17, 7.5], [10.06, 1.52, 4.69], [12.18, 4.59, 14.74], [9.64, 3.53, 0.53], [12.1, 4.12, 6.01], [10.63, 8.4, 4.37], [14.33, 9.97, 11.38], [0.57, 14.2, 5.61], [5.95, 4.77, 2.77], [1.96, 14.04, 10.79], [11.6, 2.45, 2.44], [11.55, 2.65, 10.61], [7.04, 13.62, 10.9], [5.1, 5.8, 7.98], [3.23, 0.96, 2.68], [1.54, 4.82, 13.09], [2.87, 2.98, 4.7], [11.89, 7.29, 0.52], [14.47, 12.99, 7.8], [4.51, 8.3, 5.08], [14.62, 14.78, 9.89], [15.19, 2.08, 12.31], [10.82, 12.93, 7.3], [7.4, 6.68, 10.21], [11.45, 6.31, 8.1], [14.67, 2.72, 6.74], [13.82, 10.48, 5.24], [5.01, 1.92, 10.0], [2.01, 3.51, 9.03], [5.94, 9.9, 9.09], [8.58, 1.09, 7.61], [5.5, 2.74, 14.11], [4.79, 15.12, 8.18], [6.24, 0.8, 2.68], [13.93, 7.6, 8.06], [11.08, 6.53, 12.08], [4.63, 5.58, 10.69], [11.3, 12.94, 4.48], [3.18, 10.87, 9.61], [12.85, 10.79, 14.33], [8.08, 13.13, 7.46], [0.91, 9.17, 4.97], [7.73, 6.0, 4.65], [9.08, 3.79, 8.11], [11.6, 11.39, 1.51], [6.0, 1.42, 6.31], [11.09, 12.51, 11.01], [14.3, 0.9, 4.6], [3.59, 3.62, 0.79], [7.52, 0.92, 11.57], [2.07, 8.62, 8.43], [11.4, 0.27, 9.01], [13.36, 5.99, 4.32], [14.26, 13.32, 14.06], [9.35, 7.46, 14.0], [7.66, 10.9, 5.57], [6.12, 11.44, 2.25]]}}, "density": {"method": "The volume that VASP's r²SCAN+rVV10 gave after the learned potential's quench.", "known_error": "It was about 4% under the measured density in 32 chalcogenide glasses and films.", "g_per_cm3": 5.51}, "thermal_conductivity": {"method": "Calculated by the harmonic theory of Allen and Feldman, in r²SCAN+rVV10 without spin, by our plane-wave PAW DFT code. That relaxed the cell's atoms again at its volume, to 0.003 eV/Å, and found its force constants by perturbation theory, at 300 eV and Γ. They were interpolated to 4×4×4 wavevectors. The long-ranged forces of the Born charges are left out in this cell, where the filled and empty levels at that k-point, which may be a defect's, lie within 0.5 eV, and the levels there are smeared by 0.05 eV. A mode's diffusivity sums its couplings to the others by the heat flux, and we gave that sum's delta function a Gaussian's standard deviation of 0.27 meV, which is four spacings of the lower half of the modes. The modes have Bose–Einstein statistics, and the structure is frozen at every temperature. Anharmonicity, the long free paths of sound waves, any electrons' heat and a film's interfaces are left out.", "known_error": "It usually reads low, and it failed its check on changes. For about 35 chalcogenide glasses and films at room temperature, it gave a median of about 0.75 of the measured value, and 0.6 to 1.15 for eight in ten. Most bulk selenides read about 0.7, as did Ge₂Sb₂Te₅, the best-measured film, while one laboratory's films and two Te-rich glasses mostly read high. It followed the changes among bulk Ge–Ga–Se glasses, but among like tellurides it did worse than assuming none. Other temperatures are unchecked, and many such glasses soften or crystallise below 600 K.", "cautions": ["Some of these results are doubtful; see the notes after them."], "at_300_k_w_per_m_k": 0.139, "along_x_y_and_z_at_300_k_w_per_m_k": [0.171, 0.108, 0.138], "by_temperature_w_per_m_k": {"100 K": 0.132, "150 K": 0.136, "200 K": 0.138, "250 K": 0.139, "300 K": 0.139, "400 K": 0.139, "500 K": 0.14, "600 K": 0.14}, "notes_on_the_results": {"cautions": ["In this cell, some interpolated modes away from Γ are imaginary, and are left out."]}}, "run_times": ["r²SCAN+rVV10 relaxation, perturbation theory and Allen–Feldman sums in our DFT code (100 atoms): 3,729 s on 16 vCPUs (AMD EPYC)."]}